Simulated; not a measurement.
{"formula": "GaSb", "space_group": "P6_3mc", "property": "lattice thermal conductivity", "of": {"temperature_K": 300}, "method": {"name": "the phonons' Boltzmann equation with three-phonon, four-phonon and isotope scattering, and wave-like tunnelling between branches, on forces from r²SCAN+rVV10", "program": "The DFT code, phono3py 4.13 and FourPhonon 1.3, with our own scripts for the force constants", "known_error": "In our test of r²SCAN near 300 K on 44 crystals that are bonded in three dimensions, it lay typically 13% above single crystals' measured values and 50% above polycrystals', and one in ten was off by a factor of 2."}, "notes": ["The conductivity is a mean over directions, for the perfect lattice as it is at 0 K, whether or not that survives to this temperature.", "The force constants were fitted to the forces in 108 randomly displaced supercells, with Born charges found by perturbation theory with r²SCAN.", "The strongest bonds set the cubic forces' share, which says little of a loosely held atom.", "The carriers' medians are weighted by the heat that each mode carries, and that of the free path needn't be the product of the other two. These medians follow whichever modes still carry the heat, so more scattering can raise them.", "Branches are counted from the lowest at each wavevector.", "The phonons' mesh has 3,971 wavevectors, and a listed mode's share of the heat is that of all its equivalent wavevectors together. The modes nearest Γ also stand for the longer waves that the mesh misses, so their shares, and those of the lowest frequencies, depend on the mesh. The four-phonon rates are sampled at random, so the lifetime and share of a mode that is scattered mostly that way can be far off.", "The grains' walls are taken to scatter every phonon. The values by axis within one grain have the bulk crystal's tunnelling.", "Wavevectors q are in the reciprocal axes of the conventional cell.", "The values leave out spin–orbit coupling.", "The remaining notes are on the crystal's structure and ground state.", "The ground state's two gaps alone don't show whether spin–orbit coupling has inverted the bands.", "With spin–orbit coupling a gap in r²SCAN+rVV10 is usually too narrow, unless the bands are inverted, so it needn't be nearer the real one than the gap without."], "caution": "Some of these results are doubtful; see the notes after them.", "structure": {"cell": {"a": 4.301, "c": 7.094}, "sites": [["Ga", "2b", "1/3", "2/3", 0], ["Sb", "2b", "1/3", "2/3", 0.3737]], "relaxed_in": "r²SCAN+rVV10", "starting_structure": "a calculated one from the Materials Project"}, "values": {"conductivity_W_per_m_K": 29, "conductivity_by_axis_W_per_m_K": {"a": 31, "b": 31, "c": 27}, "isotopically_pure_conductivity_W_per_m_K": 30, "conductivity_in_100_nm_grains_W_per_m_K": 10, "conductivity_by_axis_within_one_100_nm_grain_W_per_m_K": {"a": 10, "b": 10, "c": 9.1}, "frequency_below_which_heat_is_carried_in_100_nm_grains_cm-1": {"50%": 60, "90%": 118}, "percent_of_heat_by_the_lowest_three_branches_in_100_nm_grains": 60, "lattice_thermal_diffusivity_mm2_per_s": 21, "isochoric_heat_capacity_MJ_per_m3_K": 1.39, "heat_carriers": {"median_free_path_nm": 260, "median_speed_km_per_s": 2.1, "median_lifetime_ps": 140, "percent_of_heat_capacity_that_carries_half_the_heat": 1.7}, "frequency_below_which_heat_is_carried_cm-1": {"50%": 42, "90%": 84}, "percent_of_heat_by_frequency_cm-1": {"0 to 20": 9, "20 to 40": 37, "40 to 60": 29, "60 to 80": 14, "80 to 100": 5, "100 to 120": 3, "over 120": 4}, "percent_of_heat_by_branch": {"1": 27, "2": 27, "3": 23, "4": 8, "5": 12, "6": 1, "7 to 12": 2}, "modes_that_carry_the_most_heat": [{"branch": 3, "at": "q = (1/19, 0, 1/11)", "equivalent_wavevectors": 12, "frequency_cm-1": 26, "speed_km_per_s": 4.1, "lifetime_ps": 600, "percent_of_heat": 5.8}, {"branch": 3, "at": "q = (1/19, 0, 0)", "equivalent_wavevectors": 6, "frequency_cm-1": 20, "speed_km_per_s": 4.3, "lifetime_ps": 640, "percent_of_heat": 4.1}, {"branch": 2, "at": "q = (1/19, 0, 1/11)", "equivalent_wavevectors": 12, "frequency_cm-1": 17, "speed_km_per_s": 2.7, "lifetime_ps": 550, "percent_of_heat": 2.3}, {"branch": 1, "at": "q = (1/19, 0, 1/11)", "equivalent_wavevectors": 12, "frequency_cm-1": 15, "speed_km_per_s": 2.2, "lifetime_ps": 600, "percent_of_heat": 1.8}, {"branch": 3, "at": "q = (0, 0, 1/11)", "equivalent_wavevectors": 2, "frequency_cm-1": 20, "speed_km_per_s": 4.7, "lifetime_ps": 660, "percent_of_heat": 1.6}, {"branch": 3, "at": "q = (1/19, 1/19, 1/11)", "equivalent_wavevectors": 12, "frequency_cm-1": 38, "speed_km_per_s": 3.8, "lifetime_ps": 210, "percent_of_heat": 1.4}, {"branch": 2, "at": "q = (1/19, 0, 0)", "equivalent_wavevectors": 6, "frequency_cm-1": 11, "speed_km_per_s": 2.3, "lifetime_ps": 760, "percent_of_heat": 1.4}, {"branch": 1, "at": "q = (1/19, 0, 0)", "equivalent_wavevectors": 6, "frequency_cm-1": 10, "speed_km_per_s": 2.1, "lifetime_ps": 850, "percent_of_heat": 1.4}], "heat_capacity_weighted_anharmonic_linewidth_percent_of_frequency": 0.51, "cubic_forces_at_classical_thermal_displacements_percent_of_harmonic": 17, "four_phonon_percent_of_heat_carrying_phonons_scattering": 20, "tunnelling_percent_of_conductivity": 0}, "measured": ["Measured on GaSb (zincblende, F-43m): thermal conductivity 0.33 W/(cm K).", "Measured on GaSb (zincblende, F-43m): thermal conductivity 0.35 W/(cm K) (300 K).", "Measured on GaSb (cubic, F-43m): thermal conductivity 0.35 W/(cm K) (298 K).", "Measured on GaSb (cubic, F-43m): thermal conductivity 0.33 W/(cm K) (300 K).", "Measured on GaSb (zincblende, F-43m): thermal conductivity 33 W/(m K).", "Measured on GaSb (F-43m): thermal conductivity 40 W/(m K) (300 K).", "Measured on GaSb (zincblende, F-43m): thermal conductivity 0.32 W/(cm K) (single crystal, 300 K)."], "ground_state": {"method": "r²SCAN+rVV10", "program": "dft", "energy_above_hull_meV_per_atom": 12, "magnetic_order": "none"}, "notes_on_the_results": {"notes": ["The conductivity would be 28% higher without four-phonon scattering, and 1% lower in the relaxation-time approximation.", "Our own correction for the longest sound waves, which phono3py's mesh samples poorly, gives 8% of the conductivity.", "By the fitted force constants, the lowest optical mode at Γ is 39 cm⁻¹, moving the atoms mostly perpendicular to c, with 62% of its kinetic energy on Sb and 38% on Ga; and the lowest mode of the waves that double the cell, at A, is 37 cm⁻¹, moving the atoms mostly perpendicular to c, with 63% of its kinetic energy on Sb and 37% on Ga. Under 40 cm⁻¹ the fit can be off by tens of cm⁻¹, and can hide a weak instability.", "A separate calculation of its harmonic spectrum, by frozen waves, found no imaginary mode at its own wavevectors.", "The remaining notes are on the crystal's structure and ground state.", "The crystal lies 12 meV per atom above another structure of this formula, one from the Materials Project in space group F-43m.", "In r²SCAN+rVV10, a gap as narrow as this crystal's is often half the real one, or less."]}, "run_times": {"this_property": ["Drawing of randomly displaced supercells: 1 s on 4 vCPUs (AMD EPYC).", "r²SCAN+rVV10 single point, 112 runs: from 7 s (16 atoms, 3×3×3 k-mesh) to 55 s (32 atoms, 60 k-points) on 16 vCPUs, summing to 37 min.", "r²SCAN DFPT permittivity and Born charges with their ground state (4 atoms, 486 k-points, 1,568-point k-mesh for the density and further k-points of its own for the field's response): 4.0 min on 4 vCPUs (AMD EPYC).", "phono3py and FourPhonon, phonon Boltzmann transport with three-phonon scattering and randomly sampled four-phonon processes, after a fit of force constants to given forces (4 atoms, 3,971 three-phonon q-points): 3.2 min on 16 vCPUs (AMD EPYC).", "Together these used 11 vCPU-hours."]}}